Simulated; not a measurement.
{"formula": "RbPb2P5O15", "space_group": "Pc", "property": "effective masses", "method": {"name": "r²SCAN without spin–orbit coupling or phonons, as the bare bands' conductivity masses, averaged over each edge's carriers at 300 K", "program": "The DFT code and BoltzTraP2 26.3.1"}, "notes": ["A carrier's mass is the harmonic mean over directions.", "The distance to the next band is the least at one k-point, among the states within 0.1 eV of the edge.", "Spin–orbit coupling on its heavy atoms can change the masses markedly.", "The remaining notes are on the crystal's structure and ground state.", "The gap in r²SCAN is typically 20 to 30% too narrow, by our tests.", "With spin–orbit coupling a gap in r²SCAN is usually too narrow, so it needn't be nearer the real one than the gap without."], "caution": "Some of these results are doubtful; see the notes after them.", "values": {"electron_mass_mₑ": 1.2, "electron_masses_by_direction_mₑ": {"at 18° from the normal to the ab plane": 0.83, "at 18° from a": 1.1, "along b": 2.5}, "electron_density_of_states_mass_mₑ": 1.2, "effective_density_of_conduction_states_at_300_K_per_cm3": 3.5e+19, "conduction_bottom_at": "Γ", "distance_to_the_next_conduction_band_eV": 0.53, "hole_mass_mₑ": 3.8, "hole_masses_by_direction_mₑ": {"normal to the bc plane": 2.1, "along c": 3.5, "along b": 28}, "hole_density_of_states_mass_mₑ": 4.4, "effective_density_of_valence_states_at_300_K_per_cm3": 2.3e+20, "valence_top_at": "Γ", "distance_to_the_next_valence_band_eV": 0.03}, "structure": {"cell": {"a": 8.582, "b": 7.149, "c": 13.67, "beta": 128.18}, "sites": [["Rb", "2a", 0.0072, 0.1396, 0.0059], ["Pb", "2a", 0.19, 0.3326, 0.3681], ["Pb", "2a", 0.596, 0.3517, 0.2851], ["P", "2a", 0.1044, 0.3957, 0.6029], ["P", "2a", 0.4061, 0.1401, 0.992], ["P", "2a", 0.4298, 0.1516, 0.7887], ["P", "2a", 0.7675, 0.3607, 0.6168], ["P", "2a", 0.8166, 0.0358, 0.1959], ["O", "2a", 0.019, 0.4328, 0.471], ["O", "2a", 0.2079, 0.447, 0.1945], ["O", "2a", 0.2461, 0.2182, 0.6496], ["O", "2a", 0.2977, 0.0329, 0.4786], ["O", "2a", 0.3413, 0.2106, 0.861], ["O", "2a", 0.3895, 0.3014, 0.0551], ["O", "2a", 0.4377, 0.0562, 0.2841], ["O", "2a", 0.5741, 0.3542, 0.4893], ["O", "2a", 0.6041, 0.2705, 0.834], ["O", "2a", 0.6338, 0.0929, 0.0575], ["O", "2a", 0.799, 0.1116, 0.2904], ["O", "2a", 0.7918, 0.1849, 0.6985], ["O", "2a", 0.8268, 0.4724, 0.1976], ["O", "2a", 0.9338, 0.3067, 0.6021], ["O", "2a", 0.9984, 0.0843, 0.2099]], "relaxed_in": "r²SCAN", "starting_structure": "a measured one from the Crystallography Open Database"}, "ground_state": {"method": "r²SCAN", "program": "dft", "energy_above_hull_meV_per_atom": 10, "magnetic_order": "none"}, "notes_on_the_results": {"notes": ["The remaining notes are on the crystal's structure and ground state.", "The ground state's band edges weren't searched for again with spin–orbit coupling, so its gap with that may be too wide."], "on_the_method": {"known_error": "We have no test on bands as narrow as its holes', whose masses depend strongly on the functional, and whose real carriers often hop as small polarons."}}, "run_times": {"this_property": ["r²SCAN single point with band energies, 5 runs (46 atoms, 18 k-points): from 30 s (bands at 30 k-points) to 3.2 min (bands at 261 k-points) on 16 vCPUs (AMD EPYC), summing to 11 min.", "BoltzTraP2, band interpolation and Boltzmann transport (46 atoms, 6 bands, 449 irreducible k-points): 4 s on 4 vCPUs (Intel Xeon).", "Together these used 3.0 vCPU-hours."]}}